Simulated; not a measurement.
{"formula": "VIrCuGa", "space_group": "F-43m", "property": "Bader charges", "method": {"name": "r²SCAN, with Bader's analysis of the density", "program": "our DFT code", "known_error": "In our tests on over 100 crystals, our DFT code's and VASP's mean charges of an element differed by 0.01 e in the median, and by about 0.3 e at most, in perchlorates, where our DFT code's match a calculation with all the electrons."}, "notes": ["A Bader charge is not an oxidation state: in a salt it's usually smaller, and in an alloy it also counts how the atoms share the space.", "Our own script averages the atoms' charges, and gives any maximum of the density on a bond between two like atoms of a non-metal or metalloid to those atoms.", "The values leave out spin–orbit coupling.", "The remaining notes are on the crystal's structure and ground state.", "In an intermetallic compound, boride, carbide or silicide of a transition metal, the gap in r²SCAN can be too wide as well as too narrow."], "structure": {"cell": {"a": 5.973}, "sites": [["V", "4a", 0, 0, 0], ["Ir", "4c", 0.25, 0.25, 0.25], ["Cu", "4d", 0.75, 0.75, 0.75], ["Ga", "4b", 0.5, 0.5, 0.5]], "relaxed_in": "r²SCAN", "starting_structure": "a calculated one from the Alexandria database"}, "values": {"mean_charges_e": {"V": 1.2, "Ir": -1.56, "Cu": -0.07, "Ga": 0.42}, "mean_basin_volumes_Å3": {"V": 9.5, "Ir": 20.5, "Cu": 11.7, "Ga": 11.7}}, "ground_state": {"method": "r²SCAN", "program": "our DFT code", "energy_above_hull_meV_per_atom": 74, "magnetic_order": "none"}, "run_times": {"this_property": ["Our DFT code, r²SCAN single point with Bader charges (4 atoms, 16×16×16 k-mesh): 22 s on 4 vCPUs (Intel Xeon)."]}}